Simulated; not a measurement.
{"material": "amorphous Al₀.₉Hf₀.₁O₁.₅₅ on monolayer MoTe₂", "family": "amorphous insulators on monolayer channels", "design": {"channel": "MoTe2", "host": "Al", "guest": "Hf", "share": 0.1, "nitrogen": 0}, "what": "one cell of amorphous Al₀.₉Hf₀.₁O₁.₅₅", "formula": "Al42Hf5O73", "method": "Quenched from the melt with the learned potential PET-MAD, which also gave the vibrations, and relaxed with its cell in r²SCAN (our DFT code). The gap with vibrations is from one snapshot, so its difference from the gap at rest is noisy. A gap is at Γ. It passes over one filled level for every 20 anions, and up to as many empty ones that are spread over fewer than ten atoms. Our DFT code is version 0.2.0, and VASP is version 6.6.1, in our patched build r10. PET-MAD gives forces in two ways, as the gradient of its energy and by a quicker direct prediction, which needn't agree with it. This cell was quenched with the gradient, and the glasses in the method's own check against measurements with the direct forces. The optical permittivity is from r²SCAN in VASP.", "check_against_measurements": {"summary": "This method failed its check, against 20 barriers for holes by photoemission on MoS₂ and WS₂ of one or more layers. A change of insulator was 1.31 eV off (root mean square), where 0.5 was allowed and predicting no change gives 1.28. The values were 1.0 eV off, and the worst, one each of TiO₂ and ZnO, 2.5 eV. Three changes of channel on silica were 0.95 eV off, against 0.57. Six conduction edges by internal photoemission were from 0.4 eV too low to 1.4 eV too high. These figures are from before hydrogen was tethered to the anions in the melt. The channel's gap, which the barrier for electrons subtracts, is unchecked, as are the density, the permittivity and the bonds.", "properties": {}}, "caveats": ["By our own rule, a cell is partly crystallised if its cations' strongest Bragg peak is over half a perfect crystal's. Glassy ones have 0.15 to 0.4 of it, and some lie between.", "The hybrid's gaps of these glasses can miss those of real films by about 2 eV either way. Silica's is 9.9 eV against a measured 8.9 (Afanas'ev and Stesmans, 2000)."], "quench_ps": 13.8, "partly_crystallised": false, "density_g_cm3": 3.965, "optical_permittivity_zz": 2.941, "gap_ev": {"r2scan": 4.615, "hse06": 5.693, "dielectric_dependent_pbe0": 7.347, "dielectric_dependent_pbe0_with_vibrations": 6.929}, "cations": {"Al": {"anions_around": 4.667, "median_bond_angstrom": 1.818}, "Hf": {"anions_around": 6.2, "median_bond_angstrom": 2.107}}, "largest_force_left_ev_angstrom": 0.023, "structure_from_learned_potential": {"lattice_angstrom": [[11.058, 0.0, 0.0], [0.0, 11.058, 0.0], [0.0, 0.0, 11.058]], "sites_fractional": [["O", 0.6191, 0.8902, 0.0775], ["Al", 0.1024, 0.3148, 0.9248], ["Al", 0.6332, 0.975, 0.2164], ["Al", 0.3642, 0.014, 0.7875], ["Hf", 0.6183, 0.7698, 0.7472], ["O", 0.3747, 0.2842, 0.9387], ["O", 0.476, 0.4818, 0.349], ["O", 0.5968, 0.3538, 0.9542], ["O", 0.8051, 0.3289, 0.6483], ["Al", 0.8692, 0.1096, 0.3148], ["O", 0.3826, 0.8394, 0.0051], ["Al", 0.3566, 0.4365, 0.9867], ["O", 0.3473, 0.0519, 0.948], ["O", 0.4065, 0.4983, 0.5938], ["Al", 0.851, 0.154, 0.0867], ["Al", 0.4787, 0.9769, 0.0309], ["O", 0.1928, 0.334, 0.2715], ["Al", 0.8605, 0.6329, 0.9009], ["O", 0.1195, 0.3948, 0.6896], ["Al", 0.4299, 0.5765, 0.7325], ["O", 0.0027, 0.5782, 0.8281], ["O", 0.3714, 0.4478, 0.1444], ["O", 0.6074, 0.8498, 0.5781], ["O", 0.2568, 0.585, 0.7307], ["O", 0.9431, 0.5464, 0.5865], ["O", 0.9548, 0.1981, 0.2135], ["Al", 0.2461, 0.4697, 0.6078], ["O", 0.9779, 0.6519, 0.3831], ["Al", 0.1124, 0.9011, 0.6997], ["O", 0.3671, 0.198, 0.178], ["O", 0.2189, 0.6943, 0.9467], ["O", 0.7161, 0.697, 0.2147], ["Al", 0.8981, 0.6959, 0.6062], ["O", 0.3524, 0.716, 0.4171], ["O", 0.2046, 0.4427, 0.9314], ["O", 0.5676, 0.1252, 0.5516], ["O", 0.2301, 0.0008, 0.3015], ["O", 0.1171, 0.8966, 0.0417], ["Al", 0.5473, 0.5214, 0.5197], ["Al", 0.1144, 0.0139, 0.4232], ["O", 0.942, 0.7841, 0.2146], ["O", 0.6467, 0.9203, 0.3667], ["Al", 0.4202, 0.2144, 0.5671], ["Al", 0.9629, 0.8541, 0.0784], ["Al", 0.8992, 0.2652, 0.5351], ["O", 0.1294, 0.1834, 0.8269], ["Al", 0.8677, 0.2195, 0.7755], ["Al", 0.1597, 0.5754, 0.8566], ["Al", 0.1735, 0.3217, 0.4249], ["O", 0.9619, 0.1716, 0.6493], ["O", 0.6337, 0.6885, 0.9357], ["O", 0.011, 0.9615, 0.8106], ["O", 0.7424, 0.4746, 0.3051], ["Al", 0.9761, 0.4586, 0.7174], ["O", 0.7691, 0.4983, 0.8866], ["O", 0.987, 0.4593, 0.2749], ["Al", 0.9724, 0.8163, 0.3748], ["Al", 0.6115, 0.5756, 0.2704], ["O", 0.2774, 0.3082, 0.5621], ["O", 0.9051, 0.7821, 0.9468], ["O", 0.3342, 0.1186, 0.6746], ["O", 0.4402, 0.7316, 0.7713], ["Al", 0.6514, 0.2572, 0.6332], ["Al", 0.3082, 0.1798, 0.0371], ["O", 0.5863, 0.2982, 0.2428], ["Al", 0.3712, 0.0828, 0.302], ["Al", 0.5477, 0.9763, 0.4926], ["O", 0.4529, 0.5205, 0.8862], ["O", 0.7897, 0.3063, 0.075], ["O", 0.5725, 0.1056, 0.9475], ["O", 0.4041, 0.2192, 0.3959], ["Hf", 0.8778, 0.5991, 0.2302], ["O", 0.0168, 0.3685, 0.0496], ["Al", 0.6818, 0.7832, 0.4483], ["O", 0.1366, 0.0062, 0.5911], ["Al", 0.6145, 0.5209, 0.9373], ["Al", 0.8922, 0.8507, 0.8], ["O", 0.6239, 0.5145, 0.1042], ["Hf", 0.35, 0.6081, 0.2826], ["Hf", 0.0588, 0.0574, 0.9559], ["O", 0.6197, 0.6386, 0.4287], ["O", 0.0115, 0.3526, 0.4737], ["Al", 0.6869, 0.3362, 0.3664], ["O", 0.0031, 0.7908, 0.6772], ["Al", 0.6113, 0.7301, 0.0926], ["Al", 0.5169, 0.2486, 0.8734], ["O", 0.5132, 0.9515, 0.7839], ["Al", 0.2384, 0.8012, 0.0718], ["O", 0.7996, 0.2204, 0.4147], ["Al", 0.0505, 0.3302, 0.2005], ["O", 0.7506, 0.0834, 0.2057], ["O", 0.2477, 0.7522, 0.2173], ["O", 0.1851, 0.4966, 0.4579], ["O", 0.9541, 0.9909, 0.3769], ["Al", 0.8761, 0.4145, 0.9871], ["O", 0.8978, 0.1537, 0.9253], ["O", 0.9463, 0.3532, 0.8399], ["Al", 0.2775, 0.8492, 0.3648], ["O", 0.9239, 0.0053, 0.0743], ["O", 0.5111, 0.2779, 0.7138], ["O", 0.7446, 0.9139, 0.8022], ["O", 0.8934, 0.5688, 0.0533], ["Al", 0.4165, 0.3292, 0.2629], ["O", 0.1238, 0.8461, 0.4242], ["O", 0.6169, 0.3687, 0.5086], ["Al", 0.0226, 0.5097, 0.4361], ["O", 0.589, 0.5988, 0.6718], ["O", 0.1306, 0.1697, 0.4527], ["Al", 0.6439, 0.356, 0.1066], ["O", 0.2541, 0.8932, 0.7794], ["O", 0.4056, 0.9645, 0.4253], ["O", 0.8076, 0.707, 0.745], ["Al", 0.3285, 0.7789, 0.8643], ["O", 0.492, 0.6778, 0.196], ["Hf", 0.1528, 0.1857, 0.6444], ["Al", 0.6473, 0.0345, 0.8232], ["O", 0.1524, 0.1942, 0.0425], ["O", 0.4783, 0.0106, 0.1934], ["O", 0.8371, 0.7863, 0.4863], ["O", 0.7159, 0.1597, 0.755]]}, "structure_after_r2scan": {"lattice_angstrom": [[11.06, -0.239, -0.062], [-0.239, 11.263, -0.099], [-0.062, -0.099, 10.743]], "sites_fractional": [["O", 0.6112, 0.8888, 0.0727], ["Al", 0.1035, 0.3152, 0.9311], ["Al", 0.6286, 0.9879, 0.2051], ["Al", 0.366, 0.9986, 0.7768], ["Hf", 0.6257, 0.7767, 0.7251], ["O", 0.3757, 0.2836, 0.9376], ["O", 0.4627, 0.474, 0.3486], ["O", 0.604, 0.3418, 0.9551], ["O", 0.8151, 0.33, 0.6566], ["Al", 0.8713, 0.1112, 0.3175], ["O", 0.3737, 0.8381, 0.9877], ["Al", 0.3548, 0.4353, 0.982], ["O", 0.3381, 0.0497, 0.939], ["O", 0.4077, 0.4914, 0.6046], ["Al", 0.8614, 0.1569, 0.0869], ["Al", 0.4689, 0.9704, 0.0211], ["O", 0.1996, 0.3411, 0.2853], ["Al", 0.8393, 0.6382, 0.9148], ["O", 0.1068, 0.4677, 0.7017], ["Al", 0.4483, 0.5776, 0.7408], ["O", 0.9818, 0.5815, 0.8466], ["O", 0.3517, 0.4547, 0.1427], ["O", 0.6035, 0.8439, 0.557], ["O", 0.2784, 0.6104, 0.7422], ["O", 0.9142, 0.5395, 0.5855], ["O", 0.9593, 0.2075, 0.2222], ["Al", 0.2462, 0.4846, 0.6181], ["O", 0.9791, 0.6603, 0.4127], ["Al", 0.1158, 0.8882, 0.6866], ["O", 0.3656, 0.2063, 0.1796], ["O", 0.2031, 0.6882, 0.9413], ["O", 0.7127, 0.7021, 0.2366], ["Al", 0.8916, 0.6915, 0.5823], ["O", 0.3517, 0.7302, 0.4182], ["O", 0.2082, 0.4402, 0.9173], ["O", 0.5714, 0.1247, 0.5436], ["O", 0.2311, 0.0087, 0.2915], ["O", 0.1184, 0.8969, 0.0414], ["Al", 0.5464, 0.5138, 0.5222], ["Al", 0.1151, 0.0173, 0.4097], ["O", 0.9436, 0.7783, 0.2176], ["O", 0.6418, 0.9239, 0.3515], ["Al", 0.4253, 0.2073, 0.5724], ["Al", 0.9648, 0.8567, 0.083], ["Al", 0.9066, 0.2657, 0.5404], ["O", 0.1304, 0.1905, 0.8265], ["Al", 0.8727, 0.2171, 0.7803], ["Al", 0.1446, 0.5652, 0.8407], ["Al", 0.1715, 0.3238, 0.4431], ["O", 0.9624, 0.1684, 0.6506], ["O", 0.6687, 0.6706, 0.9566], ["O", 0.0221, 0.9545, 0.8031], ["O", 0.745, 0.4775, 0.3197], ["Al", 0.9438, 0.4676, 0.7274], ["O", 0.773, 0.4881, 0.8813], ["O", 0.994, 0.4715, 0.287], ["Al", 0.9692, 0.8222, 0.3779], ["Al", 0.6053, 0.5617, 0.2701], ["O", 0.2542, 0.315, 0.5901], ["O", 0.8996, 0.7874, 0.9486], ["O", 0.3348, 0.1097, 0.6711], ["O", 0.4659, 0.7291, 0.7942], ["Al", 0.6567, 0.2557, 0.6339], ["Al", 0.308, 0.1779, 0.033], ["O", 0.6037, 0.2809, 0.2491], ["Al", 0.3732, 0.0916, 0.3], ["Al", 0.5507, 0.9747, 0.4838], ["O", 0.4661, 0.5129, 0.8913], ["O", 0.8014, 0.3045, 0.0713], ["O", 0.5664, 0.0984, 0.9422], ["O", 0.3865, 0.225, 0.4085], ["Hf", 0.876, 0.5992, 0.2475], ["O", 0.0277, 0.3811, 0.0587], ["Al", 0.6751, 0.7776, 0.4122], ["O", 0.1369, 0.999, 0.5819], ["Al", 0.6236, 0.5071, 0.9469], ["Al", 0.8941, 0.8455, 0.7933], ["O", 0.6258, 0.4942, 0.1162], ["Hf", 0.349, 0.6168, 0.2852], ["Hf", 0.065, 0.0537, 0.9563], ["O", 0.6055, 0.6325, 0.4266], ["O", 0.0183, 0.3584, 0.4855], ["Al", 0.6935, 0.3336, 0.3723], ["O", 0.0019, 0.7825, 0.6628], ["Al", 0.6181, 0.7343, 0.0997], ["Al", 0.5146, 0.2405, 0.8745], ["O", 0.5166, 0.9527, 0.764], ["Al", 0.2338, 0.7977, 0.0589], ["O", 0.8032, 0.2199, 0.4208], ["Al", 0.0526, 0.3419, 0.2123], ["O", 0.7557, 0.0862, 0.1987], ["O", 0.2544, 0.7549, 0.2102], ["O", 0.1907, 0.5065, 0.4635], ["O", 0.9526, 0.9918, 0.3724], ["Al", 0.8861, 0.4211, 0.9895], ["O", 0.9067, 0.1459, 0.9251], ["O", 0.9539, 0.3499, 0.8453], ["Al", 0.279, 0.8573, 0.3563], ["O", 0.9355, 0.008, 0.0834], ["O", 0.5139, 0.2705, 0.7123], ["O", 0.7493, 0.9177, 0.7969], ["O", 0.8818, 0.5676, 0.0685], ["Al", 0.3716, 0.3422, 0.2678], ["O", 0.1247, 0.8532, 0.4108], ["O", 0.6206, 0.3681, 0.5148], ["Al", 0.0263, 0.5155, 0.4538], ["O", 0.5955, 0.5981, 0.6687], ["O", 0.1215, 0.1711, 0.4504], ["Al", 0.6531, 0.3392, 0.1112], ["O", 0.2611, 0.8734, 0.7561], ["O", 0.4059, 0.9708, 0.4173], ["O", 0.8032, 0.7131, 0.7325], ["Al", 0.3191, 0.7512, 0.8416], ["O", 0.4952, 0.6689, 0.1898], ["Hf", 0.1535, 0.1658, 0.6453], ["Al", 0.6498, 0.0325, 0.818], ["O", 0.1529, 0.1964, 0.0464], ["O", 0.4746, 0.0207, 0.1827], ["O", 0.8261, 0.7913, 0.4713], ["O", 0.7192, 0.1593, 0.7544]]}, "run_times": ["r²SCAN and HSE06 on the channel in our DFT code, 2 runs (3 to 12 atoms): 17 to 235 s each on 16 vCPUs (AMD EPYC, Intel Xeon).", "melt and quench of the film with PET-MAD, 16 runs (175 atoms): 2,437 to 3,177 s each on 4 vCPUs (AMD EPYC).", "relaxation of the sheet on the film with PET-MAD and D3, 16 runs (211 atoms): 517 to 1,259 s each on 4 vCPUs (AMD EPYC).", "r²SCAN+rVV10 relaxation of the stack in our DFT code, 16 runs (211 atoms): 103 to 193 s each on 16 vCPUs (AMD EPYC, Intel Xeon).", "melt, quench and vibrations of the glass with PET-MAD, on its energy's gradient, 6 runs (120 atoms): 5,559 to 5,728 s each on 4 vCPUs (AMD EPYC).", "r²SCAN relaxation of the glass in our DFT code, 6 runs (120 atoms): 136 to 316 s each on 16 vCPUs (AMD EPYC, Intel Xeon).", "levels of the glass in our DFT code, once with HSE06 and twice with dielectric-dependent PBE0, 6 runs (120 atoms): 265 to 451 s each on 16 vCPUs (AMD EPYC, Intel Xeon)."]}